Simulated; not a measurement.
{"formula": "CsBaCo2Br8", "space_group": "P-1", "property": "band gap", "method": {"name": "HSE06, without phonons or spin–orbit coupling", "program": "dft", "known_error": "In our tests on 44 magnetic insulators of 3d metals, HSE06 missed the measured gap, mostly an edge of absorption, by 0.7 eV on average, and was usually too wide."}, "notes": ["Whether the gap is direct is judged in the zone of the magnetic cell, which is twice as large as the crystal's primitive cell and folds its bands.", "HSE06 can hold up moments and open a false gap in a compound that is really a metal, as many with one d electron or a mixed valence are.", "The remaining notes are on the crystal's structure and ground state.", "r²SCAN+U+rVV10 can choose the wrong magnetic order, or give one to a crystal that really has none.", "With a U, an order of the d orbitals can distort a crystal far more than it really does."], "values": {"band_gap_eV": 1.15, "gap_type": "direct", "least_direct_gap_eV": 1.15, "sizes_of_the_largest_moments_within_atomic_spheres_μB": {"Co": 2.62, "Br": 0.34}}, "structure": {"cell": {"a": 6.884, "b": 7.117, "c": 10.548, "alpha": 71.94, "beta": 89.78, "gamma": 61.23}, "sites": [["Cs", "1a", 0, 0, 0], ["Ba", "1f", 0.5, 0, 0.5], ["Co", "2i", 0.2798, 0.5002, 0.7603], ["Br", "2i", 0.0514, 0.1296, 0.3109], ["Br", "2i", 0.2248, 0.2191, 0.7127], ["Br", "2i", 0.3706, 0.3795, 0.0048], ["Br", "2i", 0.3963, 0.5063, 0.3251]], "relaxed_in": "r²SCAN+U+rVV10 (U = 2.3 eV on Co)", "starting_structure": "a calculated one from the Alexandria database"}, "ground_state": {"method": "r²SCAN+U+rVV10", "program": "dft", "energy_above_hull_meV_per_atom": 112, "band_gap_eV": 0.48, "magnetic_order": "antiferromagnetic"}, "notes_on_the_results": {"notes": ["The remaining notes are on the crystal's structure and ground state.", "The crystal's relaxation began in space group R-3 with 12 atoms in the primitive cell, and didn't keep that symmetry."]}, "run_times": {"this_property": ["HSE06 single point with band energies (24 atoms, 8 k-points, bands at 5 k-points, spin-polarised): 2.2 min on 32 vCPUs (Intel Xeon)."]}}